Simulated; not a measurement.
{"formula": "Ba3SrRe2O9", "space_group": "P6_3/m", "property": "band gap", "method": {"name": "HSE06, without phonons or spin–orbit coupling", "program": "dft", "known_error": "In our one test on a magnet of a 4d or 5d metal HSE06's gap was about 2 eV wider than the measured one, and in 44 magnetic insulators of 3d metals it missed by 0.7 eV on average."}, "notes": ["Whether the gap is direct is judged in the zone of the magnetic cell, which is twice as large as the crystal's primitive cell and folds its bands.", "HSE06 with spin–orbit coupling isn't set up here for magnets.", "Spin–orbit coupling, which is left out, may change this gap.", "An atomic sphere holds only a third to three quarters of a 4d or 5d ion's spin.", "The remaining notes are on the crystal's structure and ground state.", "The ground state's band edges weren't searched for again with spin–orbit coupling, so its gap with that may be too wide. The ground state's two gaps alone don't show whether spin–orbit coupling has inverted the bands.", "The magnetic orders were compared without spin–orbit coupling, which is strong on Re, and can change which is lowest.", "r²SCAN can choose the wrong magnetic order, or give one to a crystal that really has none."], "caution": "Some of these results are doubtful; see the notes after them.", "values": {"band_gap_eV": 1.31, "gap_type": "indirect", "least_direct_gap_eV": 1.36, "band_gap_with_spin_orbit_eV": null, "sizes_of_the_largest_moments_within_atomic_spheres_μB": {"Re": 0.39}}, "structure": {"cell": {"a": 6.062, "c": 14.604}, "sites": [["Ba", "2a", 0, 0, 0.25], ["Ba", "4f", "1/3", "2/3", 0.1086], ["Sr", "2b", 0, 0, 0], ["Re", "4f", "1/3", "2/3", 0.668], ["O", "6h", 0.4665, 0.0073, 0.25], ["O", "12i", 0.1457, 0.3642, 0.6]], "relaxed_in": "r²SCAN", "starting_structure": "a guess, made by putting other elements into another crystal's structure, and relaxing or resizing it with learned potentials"}, "ground_state": {"method": "r²SCAN", "program": "dft", "energy_above_hull_meV_per_atom": 15, "band_gap_eV": 0.22, "band_gap_with_spin_orbit_eV": 0.09, "magnetic_order": "antiferromagnetic"}, "notes_on_the_results": {"notes": ["HSE06's state is the lower of two that were found with the d or f orbitals filled differently, by 8 meV per atom.", "HSE06 can hold up moments and open a false gap in a compound of a 4d or 5d metal that is really a metal, as many ruthenates and molybdates are."]}, "run_times": {"this_property": ["HSE06 single point with band energies, 3 runs (60 atoms, 6 k-points, bands at 7 k-points, spin-polarised): 3.1 to 4.5 min each on 32 vCPUs, summing to 11 min.", "PBEsol+U single point, with its SCF unconverged, 2 runs (60 atoms, 4 k-points, spin-polarised): 2.8 to 5.2 min each on 4 vCPUs (AMD EPYC).", "PBEsol+U single point (60 atoms, 4 k-points, spin-polarised): 3.0 min on 16 vCPUs (AMD EPYC).", "PBEsol+U single point, 2 runs (60 atoms, 4 k-points, spin-polarised): 71 to 75 s each on 4 vCPUs (AMD EPYC).", "PBEsol+U search for the lowest filling of the orbitals (60 atoms, 4 k-points, spin-polarised, light settings): 16 min on 16 vCPUs (AMD EPYC).", "PBEsol+U single point (60 atoms, 4 k-points, spin-polarised): 25 s on 4 vCPUs (AMD EPYC).", "Together these used 12 vCPU-hours."]}}